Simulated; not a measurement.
{"formula": "Ba3LaO4", "space_group": "I4/mmm", "property": "electric field gradients and quadrupole couplings", "method": {"name": "r²SCAN", "program": "dft", "known_error": "In our tests on 74 crystals, 83 quadrupole couplings of various elements lay typically 10% from the measured ones, and within 25% four times in five, though small ones can be far off."}, "notes": ["The gradients are for atoms at rest. Vzz is the tensor's principal value of largest size. A coupling is the size of eQVzz/h, for the isotope's tabulated quadrupole moment Q (Stone, IAEA, INDC(NDS)-0833, 2021). A site's number counts its element's sites in the structure's order."], "caution": "Some of these results are doubtful; see the notes after them.", "values": {"sites": {"Ba1": {"Vzz_1e21_V_per_m2": 17.6, "asymmetry": 0.0, "isotope": "137Ba", "quadrupole_coupling_size_MHz": 101, "highest_NQR_line_MHz": 50.3}, "Ba2": {"Vzz_1e21_V_per_m2": -1.27, "asymmetry": 0.0, "isotope": "137Ba", "quadrupole_coupling_size_MHz": 7.24, "highest_NQR_line_MHz": 3.62}, "La": {"Vzz_1e21_V_per_m2": -20.3, "asymmetry": 0.0, "Vzz_axis": "along c (towards a neighbouring O)", "isotope": "139La", "quadrupole_coupling_size_MHz": 101, "highest_NQR_line_MHz": 21.7}, "O1": {"Vzz_1e21_V_per_m2": 2.49, "asymmetry": 0.02, "isotope": "17O", "quadrupole_coupling_size_MHz": 1.54, "highest_NQR_line_MHz": 0.463}, "O2": {"Vzz_1e21_V_per_m2": 0.23, "asymmetry": 0.0, "isotope": "17O", "quadrupole_coupling_size_MHz": 0.145, "highest_NQR_line_MHz": 0.044}}}, "structure": {"cell": {"a": 5.418, "c": 10.921}, "sites": [["Ba", "2a", 0, 0, 0], ["Ba", "4d", 0, 0.5, 0.25], ["La", "2b", 0, 0, 0.5], ["O", "4c", 0, 0.5, 0], ["O", "4e", 0, 0, 0.2787]], "relaxed_in": "r²SCAN", "starting_structure": "a calculated one from the Alexandria database"}, "ground_state": {"method": "r²SCAN", "program": "dft", "energy_above_hull_meV_per_atom": 69, "magnetic_order": "none"}, "notes_on_the_results": {"notes": ["At Ba1, Ba2, O1 and O2, a coarser mesh of k-points may change the gradient by up to a quarter, or by 0.04 × 10²¹ V/m² where it is small."]}, "run_times": {"this_property": ["r²SCAN single point with electric field gradients (8 atoms, 15×15×15 k-mesh): 13 s on 16 vCPUs (AMD EPYC).", "r²SCAN single point with electric field gradients (8 atoms, 1,152 k-points): 16 s on 4 vCPUs (AMD EPYC).", "Together these used 4.5 vCPU-minutes."]}}